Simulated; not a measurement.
{"material": "CrSi on ZnSe(001)", "family": "semiconductors under one contact", "design": {"semiconductor": "ZnSe", "face": "(001)", "contact": "CrSi"}, "method": "Our DFT code. The contact is strained by up to 7% to fit the semiconductor's face, in up to eight orientations. For each, the learned potential PET-MAD searches where the two crystals end and how their outer atoms lie. Cells are ranked by its interface energy plus its energy for straining 1 nm of the contact. The lowest four, of those within 0.4 J/m² of the lowest, are relaxed in r²SCAN with PAW at 480 eV. Each alternates semiconductor and contact, with no vacuum and two interfaces, which are searched separately. Unless the face is polar, its barrier is the mean of the two. The electrostatic potential in the semiconductor's middle places the bulk's HSE06 band edges against r²SCAN's Fermi level, and the result is the mean over the cells. A cell's k-mesh is shifted to leave out the zone's centre and its other high-symmetry points, so that r²SCAN's narrow gap holds the Fermi level back less. VASP supplied the edges' small steps from the k-mesh to the true extrema, and the valence edge's rise by spin–orbit coupling.", "check_against_measurements": {"summary": "The calculated electron barriers were compared with 84 published values, for cleanly laid metals and a few silicides on 16 semiconductors, and their difference between two semiconductors under one contact was 0.42 eV off (root mean square), or 0.38 eV without two partly finished cases. Diamond, SiC, GaN and ZnO were then set aside, as their barriers had been 0.6 to 1.2 eV off in separate checks of changing the contact, and on the other eleven it was 0.30 eV off, against 0.58 eV for predicting none, with barriers that were 0.16 eV too low on average, and nearly 0.4 eV on ZnS, ZnTe and CdTe. The difference between two contacts on one III–V crystal was worse than predicting none, and so was that between two nitrides or other such compounds on Si or Ge. On Ge, counting a later comparison, six of the seven contacts that were calculated under 0.35 eV measure 0.49 to 0.60. The ordered alloys, InAs, GaSb, AlSb, AlP, BP, BAs, BeTe, CdSe, the polar faces of CdS, compound contacts on any of these but Si and Ge, hole barriers, interface energies and the effect of changing the face are unchecked.", "properties": {"electron barrier": {"bar": "missed, with an error in a change of 0.42 eV, against a bar of 0.40 and 1.50 for predicting no change, once two partly finished cases are counted", "least_change_taken_as_resolved": "0.45 eV"}}, "failed": {"a barrier's change between two contacts on one III–V crystal": "an error in a change of 0.22 eV, against a bar of 0.40 and 0.17 for predicting no change", "a barrier's change between two nitrides or other such compounds on Si or Ge": "an error in a change of 0.36 eV, against a bar of 0.40 and 0.26 for predicting no change"}}, "no_result": "4 of its 4 cells gave no result, as their electrons didn't reach self-consistency, their distances or energies were impossible, or their runs were lost.", "run_times": ["structure search with the learned potential PET-MAD, 4 runs (168 to 198 atoms): 766 to 1,311 s each on 16 vCPUs (AMD EPYC, Intel Xeon).", "r²SCAN relaxation in our DFT code (174 atoms): 6,425 s on 16 vCPUs (AMD EPYC).", "a step, with no result, 3 runs: 3,223 to 12,420 s each on 60 vCPUs (AMD EPYC).", "r²SCAN relaxation in our DFT code, with no result: 17,770 s on 16 vCPUs (Intel Xeon)."]}